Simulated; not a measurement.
{"formula": "C13H14N2O", "space_group": "P-1", "property": "effective masses", "method": {"name": "r²SCAN+rVV10 without spin–orbit coupling or phonons, as the bare bands' conductivity masses, averaged over each edge's carriers at 300 K", "program": "The DFT code and BoltzTraP2 26.3.1", "known_error": "We have no test on crystals of molecules or on bands as narrow as its electrons', whose masses depend strongly on the functional, and whose real carriers often hop as small polarons."}, "notes": ["A carrier's mass is the harmonic mean over directions.", "The distance to the next band is the least at one k-point, among the states within 0.1 eV of the edge.", "Coordinates of k are in the reciprocal axes of the conventional cell."], "caution": "The crystal's structure or ground state is in some doubt; see the notes after the results.", "structure": {"cell": {"a": 6.982, "b": 7.016, "c": 12.283, "alpha": 94.24, "beta": 103.53, "gamma": 115.16}, "sites": [["C", "2i", 0.0024, 0.0438, 0.1813], ["C", "2i", 0.0032, 0.2749, 0.9119], ["C", "2i", 0.0608, 0.4006, 0.2844], ["C", "2i", 0.1033, 0.4715, 0.6261], ["C", "2i", 0.1075, 0.9461, 0.1286], ["C", "2i", 0.1182, 0.2718, 0.2258], ["C", "2i", 0.1795, 0.921, 0.4422], ["C", "2i", 0.2101, 0.0854, 0.8094], ["C", "2i", 0.213, 0.4007, 0.9027], ["C", "2i", 0.2114, 0.6341, 0.3255], ["C", "2i", 0.2687, 0.4485, 0.5778], ["C", "2i", 0.3166, 0.3046, 0.8514], ["C", "2i", 0.3334, 0.0723, 0.1162], ["H", "2i", 0.0805, 0.6513, 0.0502], ["H", "2i", 0.0582, 0.98, 0.4148], ["H", "2i", 0.1938, 0.3622, 0.4891], ["H", "2i", 0.2224, 0.9308, 0.5346], ["H", "2i", 0.2794, 0.3576, 0.2127], ["H", "2i", 0.2894, 0.0115, 0.7681], ["H", "2i", 0.2943, 0.573, 0.9341], ["H", "2i", 0.3286, 1.0187, 0.4194], ["H", "2i", 0.3405, 0.357, 0.6257], ["H", "2i", 0.3377, 0.1969, 0.067], ["H", "2i", 0.3808, 0.967, 0.0715], ["H", "2i", 0.4012, 0.6071, 0.5825], ["H", "2i", 0.4603, 0.1502, 0.1987], ["H", "2i", 0.4801, 0.3991, 0.8433], ["O", "2i", 0.3945, 0.7474, 0.3164], ["N", "2i", 0.0955, 0.7032, 0.3823], ["N", "2i", 0.1292, 0.6512, 0.6816]], "relaxed_in": "r²SCAN+rVV10", "starting_structure": "a measured one from the Crystallography Open Database"}, "values": {"electron_mass_mₑ": 3.5, "electron_masses_by_direction_mₑ": {"at 24° from [1−1−1]": 1.7, "at 26° from the normal to the bc plane": 6.0, "at 19° from [11−1]": 9.6}, "electron_density_of_states_mass_mₑ": 3.7, "effective_density_of_conduction_states_at_300_K_per_cm3": 1.8e+20, "conduction_bottom_at": "Γ", "distance_to_the_next_conduction_band_eV": 0.18, "hole_mass_mₑ": 2.3, "hole_masses_by_direction_mₑ": {"at 8° from [011]": 1.1, "at 5° from the normal to the bc plane": 2.7, "at 20° from [1−11]": 17}, "hole_density_of_states_mass_mₑ": 3.4, "effective_density_of_valence_states_at_300_K_per_cm3": 1.6e+20, "valence_top_at": "zone-boundary point k = (−0.5, 0.5, 0.5)", "distance_to_the_next_valence_band_eV": 0.11}, "ground_state": {"method": "r²SCAN+rVV10", "program": "dft", "energy_above_hull_meV_per_atom": 156, "magnetic_order": "none"}, "notes_on_the_results": {"notes": ["The remaining notes are on the crystal's structure and ground state.", "Its volume ends 9% smaller than in the measured structure from which it began. The calculation leaves out thermal and zero-point expansion.", "In our tests on crystals of molecules, so narrow a gap in r²SCAN+rVV10 was typically 25 to 40% narrower than HSE06's, which may itself be too narrow."]}, "run_times": {"this_property": ["r²SCAN+rVV10 single point with band energies, 5 runs (60 atoms, 24 k-points): from 19 s (bands at 56 k-points) to 36 s (bands at 302 k-points) on 16 vCPUs (AMD EPYC), summing to 2.5 min.", "BoltzTraP2, band interpolation and Boltzmann transport (60 atoms, 4 bands, 582 irreducible k-points): 4 s on 4 vCPUs (AMD EPYC).", "Together these used 40 vCPU-minutes."]}}